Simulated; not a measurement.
{"formula": "SnTe", "space_group": "Pm-3m", "property": "surface energy and work function", "of": {"face": "(1 0 0)", "termination": "half a plane of Sn, with Te at 1.93 Å beneath it as cut"}, "method": {"name": "r²SCAN+rVV10 on a slab", "program": "dft"}, "notes": ["The cut leaves half of one plane on each side, and a face that ends in a whole plane can have very different values.", "The cut breaks 26.9 Sn–Te (3.34 Å) bonds per nm², for the two new faces together.", "The slab is bare and stoichiometric. A learned potential (PET-OMat) chose its cut and starting positions, from which r²SCAN+rVV10 relaxed it, with its middle held.", "The values leave out spin–orbit coupling.", "The remaining notes are on the crystal's structure and ground state.", "A real form can lie above another if it is made at high pressure or temperature. DFT can also misrank two forms, as r²SCAN puts rutile above anatase, and hcp Co above bcc."], "caution": "Some of these results are doubtful; see the notes after them.", "structure": {"cell": {"a": 3.855}, "sites": [["Sn", "1a", 0, 0, 0], ["Te", "1b", 0.5, 0.5, 0.5]], "relaxed_in": "r²SCAN+rVV10", "starting_structure": "a calculated one from the Materials Project", "slab": {"atoms": 16, "thickness_A": 15.4, "surface_cell": {"a": 5.45, "b": 5.45, "gamma": 90.0}}}, "values": {"surface_energy_J_per_m2": null, "work_function_eV": null}, "ground_state": {"method": "r²SCAN+rVV10", "program": "dft", "energy_above_hull_meV_per_atom": 286, "magnetic_order": "none"}, "notes_on_the_results": {"notes": ["More than 3.5 Å below the face, neighbouring atoms move 1.0 Å against each other as the slab relaxes, so it may no longer be a piece of this crystal. So its figures are unreliable, and none is given as a value.", "The remaining notes are on the crystal's structure and ground state.", "The crystal lies 286 meV per atom above another structure of this formula, a measured one (COD 4031692) in space group Fm-3m."], "on_the_method": {"known_error": "None applies, since it gives no value."}}, "run_times": {"this_property": ["The learned potential PET-OMat, first guess at the structure, which DFT may not use (2 atoms): 8 s on 4 vCPUs (AMD EPYC).", "The learned potential PET-OMat, screening and relaxations of candidate slabs, 3 runs (at most 112 atoms): from 28 s (1 face) to 2.1 min (8 faces) on 16 vCPUs (AMD EPYC), summing to 3.4 min.", "r²SCAN+rVV10 relaxation in a fixed cell, 4 runs (cell with vacuum): from 16 s (12 atoms, 70 k-points, 5 steps) to 88 s (28 atoms, 28 k-points, 10 steps) on 16 vCPUs (AMD EPYC), summing to 3.4 min.", "r²SCAN+rVV10 relaxation in a fixed cell (16 atoms, 49 k-points, cell with vacuum, 5 steps): 32 s on 4 vCPUs (Intel Xeon 6975P-C).", "r²SCAN+rVV10 single point, 5 runs: from 17 s (4 atoms, 1,700 k-points) to 2.6 min (28 atoms, 60 k-points, cell with vacuum) on 4 vCPUs, summing to 4.7 min.", "r²SCAN+rVV10 single point, 3 runs (cell with vacuum): from 14 s (12 atoms, 150 k-points) to 45 s (28 atoms, 60 k-points) on 16 vCPUs (AMD EPYC), summing to 74 s.", "Together these used 2.5 vCPU-hours.", "These runs were for 5 cuts of its faces together."]}}